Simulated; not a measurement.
{"material": "amorphous Sb₆Se₉₄", "nominal_atomic_percent": {"Sb": 6.0, "Se": 94.0}, "how_its_cells_were_made": "A learned potential (a NEP) cooled 6 melts of about 100 atoms (starting temperature 1200 K) at 0.7 K/ps, under 0.3 GPa, and another, PET-MAD, annealed them. VASP, in r²SCAN+rVV10 without spin, then relaxed each glass's atoms and volume at 0 K. The melts were cooled under a load, which was chosen to bring six trial glasses near their measured densities. So fast a quench leaves more disorder than a real glass has, and the composition may really crystallise or unmix.", "cell": "Number 1 of 6. One cell's values scatter about the glass's.", "atoms_in_the_cell": {"Sb": 6, "Se": 94}, "structure": {"method": "A learned potential's quench, last relaxed in r²SCAN+rVV10 by our DFT code.", "cubic_cell_side_angstrom": 14.661, "positions_angstrom": {"Sb": [[4.34, 5.45, 7.66], [5.63, 3.98, 0.68], [8.09, 5.73, 6.76], [7.14, 10.76, 3.03], [5.49, 0.92, 12.32], [5.54, 14.04, 2.97]], "Se": [[2.15, 12.91, 7.29], [10.2, 14.09, 13.21], [11.49, 4.64, 7.5], [8.13, 8.23, 6.02], [14.2, 0.92, 13.44], [6.01, 9.69, 10.95], [9.68, 8.7, 10.76], [12.0, 1.08, 1.75], [1.12, 5.09, 10.41], [14.27, 13.93, 9.09], [11.09, 11.61, 4.68], [10.23, 10.63, 1.57], [8.38, 2.07, 3.03], [3.24, 2.57, 13.46], [0.02, 3.46, 7.89], [11.01, 12.85, 8.1], [9.46, 10.66, 14.0], [3.86, 8.57, 8.05], [6.35, 9.35, 0.89], [2.33, 11.73, 2.25], [10.8, 2.92, 8.95], [2.66, 12.08, 10.33], [5.19, 12.04, 7.67], [4.9, 11.71, 3.94], [6.94, 2.93, 11.59], [12.79, 7.05, 11.43], [11.12, 11.94, 12.95], [0.03, 8.07, 3.29], [11.03, 0.04, 6.65], [13.13, 14.61, 3.51], [12.88, 9.44, 7.43], [14.21, 6.57, 9.6], [1.45, 5.01, 14.23], [11.89, 9.5, 5.29], [0.56, 9.51, 12.61], [10.92, 4.75, 13.5], [0.2, 9.65, 0.26], [5.29, 6.12, 5.3], [6.58, 5.66, 8.91], [7.68, 5.36, 1.55], [3.1, 6.38, 11.09], [12.82, 12.33, 3.14], [13.04, 2.19, 11.78], [9.13, 14.5, 11.17], [14.23, 6.41, 14.58], [8.21, 10.52, 10.84], [3.08, 12.69, 12.6], [4.1, 14.15, 6.81], [1.79, 1.92, 8.23], [7.02, 13.53, 11.37], [13.73, 6.21, 2.2], [10.96, 2.48, 12.86], [0.66, 12.75, 5.48], [10.81, 6.09, 4.43], [11.63, 3.97, 3.59], [3.32, 6.41, 14.57], [3.2, 2.8, 11.11], [2.58, 0.22, 3.26], [12.07, 13.81, 9.95], [2.67, 3.23, 5.47], [11.67, 8.76, 1.68], [1.42, 1.26, 10.45], [9.48, 1.53, 7.6], [0.54, 9.42, 7.17], [2.8, 8.47, 10.2], [6.92, 0.33, 5.21], [9.24, 3.64, 1.43], [2.88, 2.63, 3.23], [13.06, 9.37, 11.65], [6.02, 2.39, 2.84], [7.44, 1.99, 13.74], [1.03, 7.16, 6.62], [5.96, 10.84, 13.83], [13.87, 2.11, 0.73], [1.92, 7.28, 4.43], [0.34, 11.89, 10.16], [9.36, 7.74, 12.93], [8.0, 13.05, 5.77], [3.55, 10.68, 13.69], [5.85, 8.44, 5.31], [6.05, 9.41, 8.55], [2.78, 0.62, 0.82], [4.63, 13.87, 0.44], [10.15, 6.44, 8.21], [13.86, 3.66, 4.3], [1.44, 10.89, 4.28], [10.09, 7.15, 2.48], [8.94, 5.5, 12.4], [4.16, 5.8, 2.02], [4.87, 3.14, 6.4], [7.32, 12.88, 8.04], [0.42, 11.95, 0.84], [13.54, 2.27, 6.19], [7.78, 13.03, 1.98]]}}, "density": {"method": "The volume that VASP's r²SCAN+rVV10 gave after the learned potential's quench.", "known_error": "It was about 4% under the measured density in 32 chalcogenide glasses and films.", "g_per_cm3": 4.3}, "thermal_conductivity": {"method": "Calculated by the harmonic theory of Allen and Feldman, in r²SCAN+rVV10 without spin, by our plane-wave PAW DFT code. That relaxed the cell's atoms again at its volume, to 0.003 eV/Å, and found its force constants by perturbation theory, at 300 eV and Γ. They were interpolated to 4×4×4 wavevectors. The long-ranged forces of the Born charges are left out in this cell, where the filled and empty levels at that k-point, which may be a defect's, lie within 0.5 eV, and the levels there are smeared by 0.05 eV. A mode's diffusivity sums its couplings to the others by the heat flux, and we gave that sum's delta function a Gaussian's standard deviation of 0.33 meV, which is four spacings of the lower half of the modes. The modes have Bose–Einstein statistics, and the structure is frozen at every temperature. Anharmonicity, the long free paths of sound waves, any electrons' heat and a film's interfaces are left out.", "known_error": "It usually reads low, and it failed its check on changes. For about 35 chalcogenide glasses and films at room temperature, it gave a median of about 0.75 of the measured value, and 0.6 to 1.15 for eight in ten. Most bulk selenides read about 0.7, as did Ge₂Sb₂Te₅, the best-measured film, while one laboratory's films and two Te-rich glasses mostly read high. It followed the changes among bulk Ge–Ga–Se glasses, but among like tellurides it did worse than assuming none. Other temperatures are unchecked, and many such glasses soften or crystallise below 600 K.", "at_300_k_w_per_m_k": 0.138, "along_x_y_and_z_at_300_k_w_per_m_k": [0.13, 0.143, 0.14], "by_temperature_w_per_m_k": {"100 K": 0.128, "150 K": 0.133, "200 K": 0.136, "250 K": 0.137, "300 K": 0.138, "400 K": 0.138, "500 K": 0.139, "600 K": 0.139}}, "run_times": ["r²SCAN+rVV10 relaxation, perturbation theory and Allen–Feldman sums in our DFT code (100 atoms): 1,107 s on 16 vCPUs (AMD EPYC)."]}